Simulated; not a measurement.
{"formula": "Ge2P2S6", "space_group": "Pc", "property": "band gap under pressure", "method": {"name": "r²SCAN+rVV10, from cells of slightly less and more volume with the shape and atoms relaxed, at 0 K", "program": "dft", "known_error": "In our tests of r²SCAN on nine mostly stiff crystals without moments, the gap's dE/d ln V was on average 1.0 eV from the measured one and its dE/dP 7 meV per GPa, though a soft crystal's error per GPa can be many times that."}, "notes": ["Its molecules, chains or layers are only weakly bound to one another, so the modulus, and any slope per GPa, is rough.", "The remaining notes are on the crystal's structure and ground state.", "The gap in r²SCAN+rVV10 is typically 20 to 30% too narrow, by our tests."], "caution": "Some of these results are doubtful; see the notes after them.", "structure": {"cell": {"a": 6.398, "b": 7.442, "c": 11.456, "beta": 123.29}, "sites": [["Ge", "2a", 0, 0.0947, 0], ["Ge", "2a", 0.4294, 0.3554, 0.4645], ["P", "2a", 0.8321, 0.1365, 0.2346], ["P", "2a", 0.8292, 0.3556, 0.3659], ["S", "2a", 0.0524, 0.4567, 0.8591], ["S", "2a", 0.2018, 0.0715, 0.3388], ["S", "2a", 0.4757, 0.4519, 0.276], ["S", "2a", 0.649, 0.0689, 0.7574], ["S", "2a", 0.6759, 0.2262, 0.0384], ["S", "2a", 0.9667, 0.2328, 0.5529]], "relaxed_in": "r²SCAN+rVV10", "starting_structure": "a guess, made by putting other elements into another crystal's structure, and relaxing or resizing it with learned potentials"}, "values": {"gap_slope_with_pressure_meV_per_GPa": -79.5, "gap_slope_with_log_volume_eV": 1.23, "least_direct_gap_slope_with_log_volume_eV": 0.89, "hydrostatic_bulk_modulus_GPa": 15.4}, "ground_state": {"method": "r²SCAN+rVV10", "program": "dft", "energy_above_hull_meV_per_atom": 19, "band_gap_eV": 2.35, "magnetic_order": "none"}, "notes_on_the_results": {"notes": ["With 2% less and more volume (steps of 0.02 in ln V), and the shape and atoms relaxed, the pressure changes by +0.34 and −0.27 GPa, which is a bulk modulus of 15.4 GPa. Each 1% of volume changes a by 0.17%, b by 0.20% and c by 0.26%, and the angles too.", "The r²SCAN+rVV10 gap changes by −22 meV when squeezed and by +27 meV when stretched, so dE/d ln V is 1.23 eV and dE/dP is −79.5 meV per GPa.", "The least direct gap changes by −16 meV when squeezed and by +20 meV when stretched, so its dE/d ln V is 0.89 eV and its dE/dP is −57.9 meV per GPa.", "A slope of under 1 eV in the volume is within the method's error, so even its sign is unsure."]}, "run_times": {"this_property": ["r²SCAN+rVV10 relaxation in a fixed cell, 9 runs (20 atoms, 90 k-points): from 19 s (1 step) to 78 s (7 steps) on 16 vCPUs (AMD EPYC), summing to 8.1 min.", "r²SCAN+rVV10 single point with band energies, 3 runs (20 atoms, 24 k-points, bands at 60 k-points): 17 to 23 s each on 16 vCPUs (AMD EPYC), summing to 58 s.", "Together these used 2.4 vCPU-hours."]}}